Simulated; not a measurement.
{"formula": "Sc4Co3Ni", "space_group": "P4/mmm", "property": "relaxed structure and formation energy", "method": {"name": "r²SCAN", "program": "dft", "known_error": "On magnetic metals in our tests, it missed measured formation enthalpies by 0.08 eV per atom and volumes by 2% on average. Its competing phases and elements may have used one too. Put on one zero, their energies agreed within 0.13 meV per atom in nine of ten, but about one magnetic run in fifty ended in another state."}, "notes": ["A learned potential took the relaxation's first steps, and DFT finished it. No distortion of lower symmetry was looked for, except any that an order of spins or orbitals brings, so the crystal may be unstable against one.", "The hull is built from a list of measured and predicted phases of these elements, in the same method. Most of those were relaxed by a learned potential and then loosely by DFT, which in a few left the potential's cell as it was.", "In our tests the cohesive energies of 22 transition metals missed by 0.4 eV per atom on average, and a compound carries its elements' errors in proportion.", "The states at the Fermi level are averaged over about 0.1 eV.", "A label such as Co1 counts that element's sites, in the structure's order.", "The formation energy is relative to hcp Sc (ferromagnetic in r²SCAN, unlike the real metal; the moments lower that metal by about 40 meV per Sc atom), ferromagnetic fcc Co (lower in r²SCAN than its usual form) and ferromagnetic fcc Ni.", "Our list of phases has no other structure of this formula, so none was compared.", "r²SCAN puts the magnetic metals Cr, Fe and Co too low in energy beside many of their compounds, so one that has been made can seem unstable, most of all where that element is among its competing phases. In our tests, the formation energies of CoSb, Co₂P, Zr₂Co, HfCo₂, FeGe, FeSi and Cr₃Si lay about 0.1 to 0.2 eV per atom above measured ones, but those of Pt's alloys with Cr or Fe (CrPt₃, FePt, FePt₃ and Fe₃Pt) lay about as far below.", "r²SCAN can give a metal moments that are too large, or that the real one lacks, and can choose the wrong order."], "values": {"formation_energy_eV_per_atom": -0.352, "energy_above_hull_meV_per_atom": 0, "cohesive_energy_eV_per_atom": 4.72, "band_gap_eV": 0.0, "states_at_fermi_level_per_eV_per_atom": 0.35, "unenhanced_sommerfeld_coefficient_mJ_per_K2_per_mol_of_atoms": 0.84, "density_g_per_cm3": 5.52, "volume_Å3_per_atom": 15.63, "magnetic_order": "ferromagnetic", "kind_of_order_is_decided_in_this_method": true, "net_moment_μB_per_formula_unit": 1.38, "dimensions_of_bonding": 3, "is_polar": false, "nearest_neighbours_Å": {"Sc–Co": 2.72, "Sc–Ni": 2.74}, "neighbours": {"Sc": "6 Co (4 at 2.72 and 2 at 2.74 Å), 2 Ni at 2.74 Å and 6 Sc (1 at 3.11, 4 at 3.15 and 1 at 3.19 Å)", "Co1": "8 Sc at 2.72 Å and 6 Co at 3.15 Å", "Co2": "8 Sc at 2.74 Å, 4 Ni at 3.15 Å and 2 Co at 3.15 Å", "Co3": "8 Sc at 2.72 Å, 4 Co at 3.15 Å and 2 Ni at 3.15 Å", "Ni": "8 Sc at 2.74 Å and 6 Co at 3.15 Å"}, "lowest_mixture_of_other_formulas": [{"formula": "Sc3Co2Ni", "space_group": "P4/mmm", "share_of_atoms": 0.5, "formation_energy_eV_per_atom": -0.369, "structure_is_from": "Alexandria"}, {"formula": "Sc6Co5Ni", "space_group": "Cmmm", "share_of_atoms": 0.5, "formation_energy_eV_per_atom": -0.333, "structure_is_from": "Alexandria"}], "energy_above_that_mixture_meV_per_atom": 0}, "structure": {"cell": {"a": 4.453, "c": 6.304}, "sites": [["Sc", "4i", 0, 0.5, 0.2468], ["Co", "1a", 0, 0, 0], ["Co", "1b", 0, 0, 0.5], ["Co", "1c", 0.5, 0.5, 0], ["Ni", "1d", 0.5, 0.5, 0.5]], "relaxed_in": "r²SCAN", "before_relaxation": {"source": "a calculated one from the Alexandria database", "space_group": "P4/mmm", "cell": {"a": 4.424, "c": 6.302}, "sites": [["Sc", "4i", 0, 0.5, 0.2475], ["Co", "1a", 0, 0, 0], ["Co", "1b", 0, 0, 0.5], ["Co", "1c", 0.5, 0.5, 0], ["Ni", "1d", 0.5, 0.5, 0.5]]}}, "notes_on_the_results": {"notes": ["The relaxed crystal is itself among the listed phases, one from Alexandria."]}, "run_times": {"relaxation_and_ground_state": ["The learned potential PET-OMat, first guess at the structure, which DFT may not use (8 atoms): 9 s on 4 vCPUs (AMD EPYC).", "r²SCAN single point, 11 runs (8 atoms): from 10 s (392 k-points, light settings) to 31 s (720 k-points, spin-polarised) on 4 vCPUs (AMD EPYC), summing to 3.3 min.", "r²SCAN single point, 12 runs (16 atoms, spin-polarised): from 14 s (200 k-points, light settings) to 53 s (256 k-points, light settings) on 16 vCPUs (AMD EPYC), summing to 5.7 min.", "r²SCAN relaxation, 5 runs (spin-polarised): from 13 s (8 atoms, 294 k-points, 5 steps) to 57 s (16 atoms, 360 k-points, 4 steps) on 16 vCPUs (AMD EPYC), summing to 2.9 min.", "r²SCAN single point, 4 runs (8 atoms, 392 k-points, spin-polarised, light settings): 39 to 45 s each on 4 vCPUs (AMD EPYC), summing to 2.9 min.", "r²SCAN single point, 4 runs (16 atoms, spin-polarised, light settings): from 26 s (196 k-points) to 48 s (250 k-points) on 16 vCPUs (AMD EPYC), summing to 2.3 min.", "r²SCAN single point with band energies (8 atoms, 720 k-points, bands at 186 k-points, spin-polarised): 14 s on 16 vCPUs (AMD EPYC).", "Together these used 3.4 vCPU-hours."]}}